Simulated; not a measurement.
{"formula": "NaSn2(AsO4)3", "space_group": "R-3c", "property": "elastic stiffness", "method": {"name": "r²SCAN, from the stresses under strains of about 1% with the atoms relaxed, at 0 K", "program": "dft", "known_error": "In our tests of r²SCAN on semiconductors and insulators without moments, the bulk modulus was typically 6% from the measured one (167 crystals), and the shear modulus 4%, mostly too high (57)."}, "notes": ["The constants are the independent ones, in Voigt's notation, with x along a and y in the plane of a and b.", "The first three moduli are a polycrystal's, as Hill's means of Reuss's and Voigt's bounds, and they give the sound speeds and the Debye temperature. The hydrostatic bulk modulus is a single crystal's, in the limit of zero pressure. The minimum conductivity is Cahill's estimate of what vibrations alone would carry in the same solid fully disordered, at high temperature, and isn't the crystal's.", "An elastically stable crystal can still have unstable vibrations.", "The values leave out spin–orbit coupling.", "The remaining notes are on the crystal's structure and ground state.", "The gap in r²SCAN is typically 20 to 30% too narrow, by our tests."], "caution": "The crystal's structure or ground state is in some doubt; see the notes after the results.", "values": {"bulk_modulus_GPa": 99.9, "shear_modulus_GPa": 46.3, "young_modulus_GPa": 120, "poisson_ratio": 0.3, "elastically_stable": true, "elastic_constants_GPa": {"C11": 185, "C12": 91.1, "C13": 67.1, "C33": 115, "C44": 50.9, "C14": -4.6}, "density_g_per_cm3": 4.22, "hydrostatic_bulk_modulus_GPa": 95.7, "bulk_modulus_bounds_GPa": [95.7, 104], "shear_modulus_bounds_GPa": [45.4, 47.1], "universal_anisotropy_index": 0.27, "bulk_over_shear_modulus": 2.16, "young_moduli_along_x_y_z_GPa": [127, 127, 82.4], "linear_compressibilities_along_x_y_z_per_TPa": [2.1, 2.1, 6.24], "longitudinal_sound_speed_km_per_s": 6.19, "transverse_sound_speed_km_per_s": 3.31, "mean_sound_speed_km_per_s": 3.7, "debye_temperature_K": 448, "minimum_lattice_thermal_conductivity_W_per_m_K": 1.2}, "structure": {"cell": {"a": 9.017, "c": 22.728}, "sites": [["Na", "6b", 0, 0, 0], ["Sn", "12c", 0, 0, 0.1431], ["As", "18e", 0.2904, 0, 0.25], ["O", "36f", 0.0239, 0.1813, 0.9165], ["O", "36f", 0.0232, 0.2031, 0.1882]], "relaxed_in": "r²SCAN", "starting_structure": "a calculated one from the Materials Cloud three-dimensional crystals database, as copied in the data set Massive Atomic Diversity"}, "ground_state": {"method": "r²SCAN", "program": "dft", "energy_above_hull_meV_per_atom": 6, "magnetic_order": "none"}, "notes_on_the_results": {"notes": ["The remaining notes are on the crystal's structure and ground state.", "The crystal lies 6 meV per atom above another structure of this formula, one built by analogy with a form of NaSn₂P₃O₁₂, in space group R-3."]}, "run_times": {"this_property": ["r²SCAN relaxation in a fixed cell for the elastic constants, 5 runs (36 atoms, 50 k-points): from 23 s (2 steps) to 40 s (5 steps) on 16 vCPUs (AMD EPYC), summing to 2.9 min."]}}